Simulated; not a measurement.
{"formula": "C16H11NOS2", "space_group": "P-1", "property": "spin–orbit splittings at the band edges", "method": {"name": "r²SCAN with spin–orbit coupling", "program": "dft", "known_error": "In our tests on 11 semiconductors with no atom heavier than tellurium, r²SCAN's split-off energies were typically 5% under the measured ones (in Carrier and Wei, arXiv:cond-mat/0403409), while its gaps are usually too narrow, and its spin splittings have had only one test against measurement (Sakano et al., arXiv:1205.3005)."}, "notes": ["The bands, and so the gap, were made self-consistent with spin–orbit coupling, with no atom moved.", "The crystal has an inversion, which with time reversal keeps every level twofold, so no band's spins are split.", "Coordinates of k are in the reciprocal axes of the conventional cell.", "The remaining notes are on the crystal's structure and ground state.", "In a crystal of molecules, the gap in r²SCAN+rVV10 was typically 35 to 45% narrower than by G₀W₀ in our tests."], "values": {"r²SCAN_gap_without_the_coupling_eV": 2.64, "r²SCAN_gap_with_the_coupling_eV": 2.64, "valence_top_at": "Γ", "conduction_bottom_at": "zone-boundary point k = (0, 0.5, 0)", "valence_spin_splitting_meV": 0, "valence_spin_splitting_coefficient_α_eV_Å": 0, "conduction_spin_splitting_meV": 0, "conduction_spin_splitting_coefficient_α_eV_Å": 0}, "structure": {"cell": {"a": 8.608, "b": 8.498, "c": 10.204, "alpha": 87.37, "beta": 67.83, "gamma": 70.74}, "sites": [["C", "2i", 0.0507, 0.3666, 0.3054], ["C", "2i", 0.1054, 0.0102, 0.7241], ["C", "2i", 0.1236, 0.5607, 0.5787], ["C", "2i", 0.1382, 0.879, 0.8079], ["C", "2i", 0.2298, 1.0038, 0.5876], ["C", "2i", 0.278, 0.3215, 0.0259], ["C", "2i", 0.2672, 0.4207, 0.5666], ["C", "2i", 0.2884, 0.2048, 0.9284], ["C", "2i", 0.2953, 0.7435, 0.7571], ["C", "2i", 0.3874, 0.8682, 0.5367], ["C", "2i", 0.407, 0.4016, 0.4314], ["C", "2i", 0.3914, 0.8916, 0.1535], ["C", "2i", 0.4319, 0.3324, 0.0342], ["C", "2i", 0.4032, 0.7738, 0.0569], ["C", "2i", 0.4233, 0.7377, 0.621], ["C", "2i", 0.4541, 0.097, 0.84], ["H", "2i", -0.0169, 0.1166, 0.7644], ["H", "2i", 0.0397, 0.8821, 0.9133], ["H", "2i", 0.1679, 0.1971, 0.9228], ["H", "2i", 0.2048, 0.1029, 0.5196], ["H", "2i", 0.2716, 0.3376, 0.6497], ["H", "2i", 0.2632, 0.9771, 0.2223], ["H", "2i", 0.2833, 0.7649, 0.0507], ["H", "2i", 0.3201, 0.64, 0.8211], ["H", "2i", 0.4221, 0.4216, 0.1119], ["H", "2i", 0.4624, 0.0011, 0.7686], ["H", "2i", 0.4826, 0.8643, 0.4302], ["O", "2i", 0.1711, 0.2541, 0.3214], ["N", "2i", 0.3733, 0.5219, 0.3473], ["S", "2i", 0.0654, 0.455, 0.1404], ["S", "2i", 0.1741, 0.6574, 0.4247]], "relaxed_in": "r²SCAN+rVV10", "starting_structure": "a measured one from the Crystallography Open Database"}, "ground_state": {"method": "r²SCAN+rVV10", "program": "dft", "energy_above_hull_meV_per_atom": 221, "magnetic_order": "none"}, "notes_on_the_results": {"notes": ["Without the coupling, neither edge is a threefold level that lies clear of the other bands, so no split-off energy is given.", "The remaining notes are on the crystal's structure and ground state.", "Its volume ends 8% smaller than in the measured structure from which it began. The calculation leaves out thermal and zero-point expansion."]}, "run_times": {"this_property": ["r²SCAN single point, 2 runs (62 atoms): 16 s (18 k-points) and 45 s (80 k-points) on 16 vCPUs (Intel Xeon).", "r²SCAN single point with band energies, 2 runs (62 atoms, 18 k-points): 17 s (bands at 97 k-points) and 21 s (bands at 30 k-points) on 16 vCPUs.", "r²SCAN+SOC single point with band energies (62 atoms, 18 k-points, with a search for the band edges over many further k-points): 35 s on 16 vCPUs (Intel Xeon).", "Together these used 36 vCPU-minutes."]}}